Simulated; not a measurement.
{"series": "The size of Rh on a site of Ta in metals", "what_changes": "the host", "about": "These values are gathered from the members' own records, and the series may have further members that aren't given here. A pair of members is compared in the methods that have both. The methods disagree on it if two put it in opposite orders, each by more than any stated margin, and it's otherwise too close to tell if one is within that margin. Signs are counted likewise. A percentage is null where the mean size is within the margin. Agreement between methods doesn't show that they're right.", "quantities": [{"quantity": "the relaxation volume, in Å³", "methods_and_checks": ["Plane-wave PAW DFT, from supercells' stresses, with each method on its own lattice. On about 4×4×4 k-points the main method (PBEsol, or RPBE in Fe, Co and Ni) missed 63 measured volumes of solutes and vacancies in elemental metals by just over 25% of their mean size on average, with every clear sign right, which narrowly fails a mark that was set beforehand. It was worst in iron and for both vacancies that were checked, whose contractions came out about twice the measured ones. No compound was checked. The series' departures from straight lines depend on the k-mesh, and are unsure."], "members": [{"member": "WC-type TaN", "PBEsol": 0.3, "r²SCAN": 0.5, "RPBE": 0.7}, {"member": "rock-salt TaC", "PBEsol": -1.0, "r²SCAN": -0.6, "RPBE": -0.6}], "agreement": {"margin": 0.7, "all methods": {"on_each_member's_sign": {"agree": 0, "disagree": 0, "too_close_to_tell": 2}, "on_each_pair's_order": {"agree": 1, "disagree": 0}}, "r²SCAN against PBEsol": {"on_each_member's_sign": {"agree": 0, "disagree": 0, "too_close_to_tell": 2}, "on_each_pair's_order": {"agree": 1, "disagree": 0}, "mean_difference": 0.3, "mean_absolute_difference_as_percent_of_the_mean_size": null, "mean_absolute_difference_in_changes_between_members_as_percent_of_their_mean_size": 15.4}, "RPBE against PBEsol": {"on_each_member's_sign": {"agree": 0, "disagree": 0, "too_close_to_tell": 2}, "on_each_pair's_order": {"agree": 1, "disagree": 0}, "mean_difference": 0.4, "mean_absolute_difference_as_percent_of_the_mean_size": null, "mean_absolute_difference_in_changes_between_members_as_percent_of_their_mean_size": 0.0}}}]}